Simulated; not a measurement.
{"formula": "LaCdSbO", "space_group": "P4/nmm", "property": "effective masses", "method": {"name": "r²SCAN without spin–orbit coupling or phonons, as the bare bands' conductivity masses, averaged over each edge's carriers at 300 K", "program": "The DFT code and BoltzTraP2 26.3.1", "known_error": "In our tests against HSE06 with spin–orbit coupling, r²SCAN's mean masses were 8% off for the electrons of 12 semiconductors and 13% off for the holes of nine, which were mostly too light."}, "notes": ["A carrier's mass is the harmonic mean over directions.", "The distance to the next band is the least at one k-point, among the states within 0.1 eV of the edge.", "Spin–orbit coupling on its heavy atoms can change the masses markedly.", "Coordinates of k are in the reciprocal axes of the conventional cell.", "The remaining notes are on the crystal's structure and ground state.", "With spin–orbit coupling a gap in r²SCAN is usually too narrow, so it needn't be nearer the real one than the gap without."], "caution": "The crystal's structure or ground state is in some doubt; see the notes after the results.", "values": {"electron_mass_mₑ": 1.1, "electron_masses_by_direction_mₑ": {"in the ab plane": 1.2, "along c": 0.89}, "electron_density_of_states_mass_mₑ": 2.8, "effective_density_of_conduction_states_at_300_K_per_cm3": 1.2e+20, "conduction_bottom_at": "near k = (0.48, 0.43, 0)", "distance_to_the_next_conduction_band_eV": 0.0, "hole_mass_mₑ": 0.36, "hole_masses_by_direction_mₑ": {"in the ab plane": 0.26, "along c": 1.5}, "hole_density_of_states_mass_mₑ": 1.6, "effective_density_of_valence_states_at_300_K_per_cm3": 4.9e+19, "valence_top_at": "Γ", "distance_to_the_next_valence_band_eV": 0.0}, "structure": {"origin_choice": 2, "cell": {"a": 4.348, "c": 9.797}, "sites": [["La", "2c", 0.25, 0.25, 0.3878], ["Cd", "2a", 0.75, 0.25, 0], ["Sb", "2c", 0.25, 0.25, 0.8032], ["O", "2b", 0.75, 0.25, 0.5]], "relaxed_in": "r²SCAN", "starting_structure": "a calculated one, made by putting other elements into a structure from the Materials Project or the Crystallography Open Database and relaxing it with the learned potential PET-OMat"}, "ground_state": {"method": "r²SCAN", "program": "dft", "energy_above_hull_meV_per_atom": 0, "magnetic_order": "none"}, "notes_on_the_results": {"notes": ["Two bands meet at the valence top, to within 5 meV.", "The remaining notes are on the crystal's structure and ground state.", "Without spin–orbit coupling, a narrow gap in r²SCAN of a compound of Sb, Te, Hg or Tl can be too wide as well as too narrow."]}, "run_times": {"this_property": ["r²SCAN single point with band energies, 2 runs (8 atoms, 64 k-points): 13 s (bands at 40 k-points) and 14 s (bands at 2 k-points) on 4 vCPUs (Intel Xeon).", "r²SCAN single point with band energies, 5 runs (8 atoms, 64 k-points): from 8 s (bands at 245 k-points) to 16 s (bands at 320 k-points) on 16 vCPUs, summing to 60 s.", "BoltzTraP2, band interpolation and Boltzmann transport (8 atoms, 6 bands, 688 irreducible k-points): 21 s on 4 vCPUs (AMD EPYC).", "Together these used 19 vCPU-minutes."]}}